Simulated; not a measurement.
{"formula": "Li3NdPm2Te6", "space_group": "C2/m", "property": "effective masses", "method": {"name": "r²SCAN+rVV10 without spin–orbit coupling or phonons, as the bare bands' conductivity masses, averaged over each edge's carriers at 300 K", "program": "Our DFT code and BoltzTraP2 26.3.1", "known_error": "We have no test with 4f electrons in the core, and in our tests against HSE06 with spin–orbit coupling, r²SCAN's mean masses were 8% off for the electrons of 12 semiconductors and 13% off for the holes of nine, which were mostly too light."}, "notes": ["A carrier's mass is the harmonic mean over directions.", "The distance to the next band is the least at one k-point, among the states within 0.1 eV of the edge.", "Spin–orbit coupling on its heavy atoms can change the masses markedly.", "Real 4f levels, which are left out, can lie within the gap, and then take the place of a band edge.", "Coordinates of k are in the reciprocal axes of the conventional cell.", "The remaining notes are on the crystal's structure and ground state.", "Nd and Pm are calculated as trivalent, with their 4f electrons held in the core, so those moments and levels are left out. Their PAW files are pslibrary's, regenerated with an added f projector that was set by agreement with VASP.", "Without spin–orbit coupling, a narrow gap in r²SCAN+rVV10 of a compound of Sb, Te, Hg or Tl can be too wide as well as too narrow.", "With spin–orbit coupling a gap in r²SCAN+rVV10 is usually too narrow, so it needn't be nearer the real one than the gap without.", "The ground state's values with spin–orbit coupling are our DFT code's without it, plus the changes that VASP finds in r²SCAN, since our DFT code can't add it with our PAW files that hold 4f electrons in the core."], "caution": "Some of these results are doubtful; see the notes after them.", "structure": {"cell": {"a": 7.658, "b": 13.263, "c": 7.501, "beta": 109.84}, "sites": [["Li", "2a", 0, 0, 0], ["Li", "4g", 0, 0.3334, 0], ["Nd", "2d", 0, 0.5, 0.5], ["Pm", "4h", 0, 0.1667, 0.5], ["Te", "4i", 0.2519, 0, 0.7613], ["Te", "8j", 0.2457, 0.1675, 0.239]], "relaxed_in": "r²SCAN+rVV10", "starting_structure": "a calculated one from the Alexandria database"}, "values": {"electron_mass_mₑ": 0.38, "electron_masses_by_direction_mₑ": {"along a": 0.36, "along b": 0.36, "normal to the ab plane": 0.44}, "electron_density_of_states_mass_mₑ": 1.0, "effective_density_of_conduction_states_at_300_K_per_cm3": 2.6e+19, "conduction_bottom_at": "zone-boundary point k = (0.5, 0.5, −0.5)", "distance_to_the_next_conduction_band_eV": 0.39, "hole_mass_mₑ": 0.52, "hole_masses_by_direction_mₑ": {"normal to the ab plane": 0.23, "along b": 1.3, "along a": 1.4}, "hole_density_of_states_mass_mₑ": 0.96, "effective_density_of_valence_states_at_300_K_per_cm3": 2.3e+19, "valence_top_at": "Γ", "distance_to_the_next_valence_band_eV": 0.07}, "ground_state": {"method": "r²SCAN+rVV10", "program": "our DFT code", "energy_above_hull_meV_per_atom": 0, "magnetic_order_without_4f_moments": "none"}, "notes_on_the_results": {"notes": ["HSE06 puts the conduction bottom at zone-boundary point k = (0, 1, 0), so the electrons' masses may differ from these.", "The remaining notes are on the crystal's structure and ground state.", "The ground state's band edges weren't searched for again with spin–orbit coupling, so its gap with that may be too wide."]}, "run_times": {"this_property": ["Our DFT code, r²SCAN+rVV10 single point with band energies, 6 runs (12 atoms, 3×3×3 k-mesh): from 12 s (bands at 55 k-points) to 37 s (bands at 320 k-points) on 16 vCPUs (Intel Xeon), summing to 2.3 min.", "BoltzTraP2, band interpolation and Boltzmann transport (12 atoms, 5 bands, 651 irreducible k-points): 32 s on 4 vCPUs (Intel Xeon).", "Together these used 39 vCPU-minutes."]}}